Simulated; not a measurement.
{"formula": "BaMgAu4Zn2", "space_group": "R-3m", "property": "relaxed structure and formation energy", "method": {"name": "r²SCAN", "program": "dft", "known_error": "On alloys and other crystals with few anions or none in our tests, it missed measured formation enthalpies by 0.05 eV per atom and volumes by 1.5% on average. Its competing phases and elements may have used any of our builds. Put on one zero, their energies agreed within 0.13 meV per atom in nine of ten, but about one magnetic run in fifty ended in another state."}, "notes": ["A learned potential took the relaxation's first steps, and DFT finished it. No distortion of lower symmetry was looked for, except any that an order of spins or orbitals brings, so the crystal may be unstable against one.", "The values with spin–orbit coupling rest on a further run, with no atom moved. All the others leave it out.", "The hull is built from a list of measured and predicted phases of these elements, in the same method. Most of those were relaxed by a learned potential and then loosely by DFT, which in a few left the potential's cell as it was.", "In our tests the cohesive energies of 22 transition metals missed by 0.4 eV per atom on average, and a compound carries its elements' errors in proportion.", "The states at the Fermi level are averaged over about 0.1 eV.", "A label such as Au1 counts that element's sites, in the structure's order.", "The formation energy is relative to bcc Ba, hcp Mg, fcc Au and hcp Zn.", "Our list of phases has no other structure of this formula, so none was compared."], "values": {"formation_energy_eV_per_atom": -0.474, "energy_above_hull_meV_per_atom": 110, "cohesive_energy_eV_per_atom": 3.02, "band_gap_eV": 0.0, "states_at_fermi_level_per_eV_per_atom": 0.35, "unenhanced_sommerfeld_coefficient_mJ_per_K2_per_mol_of_atoms": 0.83, "density_g_per_cm3": 10.65, "volume_Å3_per_atom": 21.05, "magnetic_order": "none", "formation_energy_with_spin_orbit_eV_per_atom": -0.477, "band_gap_with_spin_orbit_eV": 0.0, "states_at_fermi_level_with_spin_orbit_per_eV_per_atom": 0.34, "dimensions_of_bonding": 3, "is_polar": false, "nearest_neighbours_Å": {"Mg–Au": 2.67, "Au–Zn": 2.71, "Ba–Au": 3.36}, "neighbours": {"Ba": "8 Au (6 at 3.36 and 2 at 3.69 Å)", "Mg": "8 Au (2 at 2.67 and 6 at 2.83 Å) and 6 Zn at 3.21 Å", "Au1": "4 Zn (3 at 2.71 and 1 at 3.00 Å), 3 Mg at 2.83 Å, 3 Au at 3.02 Å and 1 Ba at 3.69 Å [3 more Au at 3.42 Å]", "Au2": "1 Mg at 2.67 Å, 3 Zn at 2.71 Å, 3 Au at 3.02 Å and 3 Ba at 3.36 Å", "Zn": "7 Au (6 at 2.71 and 1 at 3.00 Å) and 3 Mg at 3.21 Å"}, "shortest_distances_of_other_pairs_Å": {"Ba–Zn": 3.91}, "lowest_mixture_of_other_formulas": [{"formula": "BaAu3Zn2", "space_group": "Cmcm", "share_of_atoms": 0.75, "formation_energy_eV_per_atom": -0.575, "structure_is_from": "OQMD"}, {"formula": "MgAu", "space_group": "Pm-3m", "share_of_atoms": 0.25, "formation_energy_eV_per_atom": -0.61, "structure_is_from": "the Materials Project"}], "energy_above_that_mixture_meV_per_atom": 110}, "structure": {"cell": {"a": 4.498, "c": 28.829}, "sites": [["Ba", "3a", 0, 0, 0], ["Mg", "3b", 0, 0, 0.5], ["Au", "6c", 0, 0, 0.128], ["Au", "6c", 0, 0, 0.4075], ["Zn", "6c", 0, 0, 0.2321]], "relaxed_in": "r²SCAN", "before_relaxation": {"source": "a calculated one from the Alexandria database", "space_group": "R-3m", "cell": {"a": 4.559, "c": 28.859}, "sites": [["Ba", "3a", 0, 0, 0], ["Mg", "3b", 0, 0, 0.5], ["Au", "6c", 0, 0, 0.1348], ["Au", "6c", 0, 0, 0.4066], ["Zn", "6c", 0, 0, 0.2353]]}}, "notes_on_the_results": {"notes": ["No lower state came from starting with parallel spins."]}, "run_times": {"relaxation_and_ground_state": ["The learned potential PET-MAD, first guess at the structure, which DFT may not use (8 atoms): 12 s on 4 vCPUs (AMD EPYC).", "r²SCAN single point, 5 runs (8 atoms): from 17 s (242 k-points, light settings) to 32 s (578 k-points) on 4 vCPUs (Intel Xeon), summing to 2.2 min.", "r²SCAN relaxation (8 atoms, 256 k-points, 5 steps): 6 s on 16 vCPUs (AMD EPYC).", "r²SCAN single point with band energies (8 atoms, 338 k-points, bands at 156 k-points): 7 s on 16 vCPUs (AMD EPYC).", "r²SCAN single point with density of states (8 atoms, 121 k-points, 968-point k-mesh for the density of states): 33 s on 4 vCPUs (Intel Xeon).", "r²SCAN+SOC single point with density of states (8 atoms, 121 k-points, 968-point k-mesh for the density of states): 23 s on 16 vCPUs (Intel Xeon).", "Together these used 21 vCPU-minutes."]}}